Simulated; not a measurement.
{"formula": "TeSeO4", "space_group": "Cc", "property": "point defect", "of": {"defect": "interstitial O"}, "method": {"name": "r²SCAN supercell at one k-point, searched from several starting structures in PBEsol, corrected for its size, and set against HSE06's band edges", "program": "VASP 6.6.1, with our DFT code for the band edges and the permittivity, and pydefect 0.10.1 for the correction", "known_error": "This sort of defect wasn't checked systematically, but donors' levels deeper than 0.1 eV were 0.4 eV from measured ones on average, and anion vacancies' 0.6 eV; formation energies were 0.5 eV off for Schottky and Frenkel pairs, nearly all in halides, and a like calculation of neutral oxygen vacancies was 0.8 eV off."}, "notes": ["Charges from 0 to −2 were calculated, in a supercell of 60 atoms whose images lie 9.8 Å apart. There, at one mean-value k-point, away from Γ, VASP relaxed nine defect structures with PBEsol, and then, with r²SCAN, the best at each charge that the defect held. A relaxation stops, often at its first step in the second functional, once it is predicted to gain under 4 meV more in the first or 8 meV in the second, and that gain is counted. One that runs out of steps may have up to 50 meV left. The size correction (after Kumagai and Oba) uses a static permittivity taken as 7 to 165 by axis. In our DFT code's perturbation theory with r²SCAN a polar vibration is too near zero in frequency to fix the permittivity, and that vibration is taken as real and very soft.", "Only its likeliest places were calculated, so a lower one may have been missed. Only the nearest neighbours are listed, so longer bonds may be left out. HSE06 often makes so wide a gap too narrow, by a few tenths of an eV or, in the widest, by over 2 eV, so levels may lie further from one edge or both than is given, and one just inside the true gap may be missed. The edges' error also passes into the formation energies of charged states, and of those with a shallow or localised carrier.", "The remaining notes are on the crystal's structure and ground state.", "The gap in r²SCAN is typically 20 to 30% too narrow, by our tests.", "With spin–orbit coupling a gap in r²SCAN is usually too narrow, so it needn't be nearer the real one than the gap without."], "caution": "Some of these results are doubtful; see the notes after them.", "values": {"host_band_gap_eV": 4.19, "stable_charges": [0, -2], "further_charges_may_be_stable": true, "transition_levels": [{"charges": "0/-2", "above_valence_band_eV": 1.54, "below_conduction_band_eV": 2.65}], "formation_energy_with_fermi_level_at_valence_band_top_eV": {"0": 2.06, "-2": 5.14}, "formation_energy_with_fermi_level_in_mid_gap_eV": 0.95, "growth_for_these_energies": {"favours_the_defect": "most", "chemical_potentials_from_elements_at_0_K_eV": {"O": -1.1}, "in_equilibrium_with": ["O₂ gas at 1000 K and 1 bar"]}, "opposite_growth": {"chemical_potentials_from_elements_at_0_K_eV": {"O": -1.11}, "in_equilibrium_with": ["elemental Se", "solid Te₃SeO₈ from the Materials Project"], "adds_to_formation_energy_eV": 0.01}}, "structure": {"cell": {"a": 8.078, "b": 12.558, "c": 4.462, "beta": 123.4}, "sites": [["Te", "4a", 0, 0.1107, 0], ["Se", "4a", 0.0014, 0.3777, 0.2583], ["O", "4a", 0.1881, 0.3902, 0.1809], ["O", "4a", 0.3146, 0.1068, 0.3123], ["O", "4a", 0.498, 0.4528, 0.885], ["O", "4a", 0.4988, 0.2544, 0.8238]], "relaxed_in": "r²SCAN", "starting_structure": "a measured one from the Crystallography Open Database"}, "ground_state": {"method": "r²SCAN", "program": "our DFT code", "energy_above_hull_meV_per_atom": 0, "magnetic_order": "none"}, "notes_on_the_results": {"notes": ["Aligned by the mean electrostatic potential, HSE06's valence-band top lies 0.49 eV below r²SCAN's, and its conduction-band bottom 0.32 eV above r²SCAN's, whose gap is 3.39 eV with the supercell's settings. These values leave out spin–orbit coupling, which narrows the ground state's gap by 0.13 eV. Unless it is said below, a deep level stays put while those edges move, so its depth changes by that edge's shift.", "The level (0/−2) takes more than one electron at once (negative U), and there the charge −1 lies 0.23 eV higher with its hole self-trapped (and its self-interaction taken out).", "At a charge of −2, it has 1 Se at 1.63 Å, and one O atom has moved 1.1 Å away from it. At a charge of 0, it has 1 Te at 1.77 Å, and 3 O atoms have moved 0.7 to 0.9 Å off their sites.", "From its element at 0 K, whatever else that would form, it costs 1.10 eV less.", "The following capture's numbers are only for information, and aren't settled, since one of its two states is never stable. At a charge of −1 the defect can capture an electron from the conduction-band bottom, which frees 2.88 eV. The atoms then move, by 4.2 amu^½ Å in mass-weighted distance, and give 1.36 eV to phonons, so the emission peaks at 1.52 eV. Of that relaxation, 0.45 eV is the correction for the cell's size, mostly for the ions' polarisation beyond it. The motion and its forces are only those within the cell. By the forces that set off that motion, the phonons' mean energy is 60 meV, and so the Huang–Rhys factor is 23. That makes the band 0.68 eV wide at half its height in the cold, and 0.74 eV at 300 K. The two states' parabolas cross 0.42 eV up, which is the classical barrier to capture without light. Any error in HSE06's gap passes into these energies. This capture is at the level (−1/−2), 1.31 eV above the valence-band top and 2.88 eV below the conduction-band bottom. That isn't among the levels above, since the state at a charge of −1 misses being stable by 0.23 eV where it comes nearest. In that state the hole traps itself. It is shared by two O, which close from 4.17 to 3.75 Å and hold 25% and 24% of its orbital.", "No run was made at a positive charge, since the search stops where PBEsol shows no level of the defect's own for more holes, so such a state isn't ruled out.", "With the Fermi level at the valence-band top, the formation energy is 3.83 eV at a charge of −1. By these runs that charge is never stable.", "O₂ is taken as no richer than at 1000 K and 1 bar, and all else is at 0 K. With the Fermi level less than 1.62 eV below the conduction-band bottom its energy is below zero, so it would form until it had pushed the Fermi level back.", "The remaining notes are on the crystal's structure and ground state.", "The crystal's structure is within 0.1 Å of space group Ima2.", "The crystal's relaxation began in space group P1 with 12 atoms in the primitive cell, and ended within 0.03 Å of the higher symmetry of space group Cc."]}, "run_times": {"this_property": ["Our DFT code, r²SCAN single point (12 atoms, 45 k-points): 9 s on 4 vCPUs (AMD EPYC).", "Our DFT code, r²SCAN single point (12 atoms, 210 k-points): 10 s on 16 vCPUs (AMD EPYC).", "Our DFT code, HSE06 single point with band energies (12 atoms, 45 k-points, bands at 6 k-points): 77 s on 16 vCPUs (AMD EPYC).", "Our DFT code, r²SCAN single point with band energies (12 atoms, 112 k-points, bands at 4 k-points): 23 s on 4 vCPUs (AMD EPYC).", "Our DFT code, r²SCAN DFPT Γ-point phonons, permittivity and Born charges with their ground state (12 atoms, 45 k-points, 256-point k-mesh for the density and further k-points of its own for the field's response): 62 s on 16 vCPUs (AMD EPYC).", "Our DFT code, r²SCAN DFPT Γ-point phonons with their ground state (12 atoms, 200 k-points): 77 s on 16 vCPUs (AMD EPYC).", "pydefect, finite-size charge corrections, 13 runs: 2 to 8 s each on 4 vCPUs (AMD EPYC), summing to 49 s.", "Its runs, timed or not, include those on the perfect crystal, and any on an element, but not those behind its hull of competing phases."]}}